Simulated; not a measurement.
{"formula": "Ba3Y4O9", "space_group": "R32", "property": "band gap under pressure", "method": {"name": "r²SCAN, from cells of slightly less and more volume with the shape and atoms relaxed, at 0 K", "program": "dft", "known_error": "In our tests of r²SCAN on nine mostly stiff crystals without moments, the gap's dE/d ln V was on average 1.0 eV from the measured one and its dE/dP 7 meV per GPa, though a soft crystal's error per GPa can be many times that."}, "notes": ["The remaining notes are on the crystal's structure and ground state.", "The gap in r²SCAN is typically 20 to 30% too narrow, by our tests."], "structure": {"cell": {"a": 6.096, "c": 25.438}, "sites": [["Ba", "3a", 0, 0, 0], ["Ba", "6c", 0, 0, 0.4169], ["Y", "6c", 0, 0, 0.1565], ["Y", "6c", 0, 0, 0.2819], ["O", "9d", 0.4357, 0, 0], ["O", "18f", 0.0138, 0.5694, 0.4437]], "relaxed_in": "r²SCAN", "starting_structure": "a calculated one from the Materials Project"}, "values": {"gap_slope_with_pressure_meV_per_GPa": 26.7, "gap_slope_with_log_volume_eV": -2.94, "least_direct_gap_slope_with_log_volume_eV": -2.94, "hydrostatic_bulk_modulus_GPa": 110}, "ground_state": {"method": "r²SCAN", "program": "dft", "energy_above_hull_meV_per_atom": 24, "band_gap_eV": 3.88, "magnetic_order": "none"}, "notes_on_the_results": {"notes": ["With 2% less and more volume (steps of 0.02 in ln V), and the shape and atoms relaxed, the pressure changes by +2.30 and −2.11 GPa, which is a bulk modulus of 110 GPa. Each 1% of volume changes a by 0.33% and c by 0.34%.", "The r²SCAN gap changes by +57 meV when squeezed and by −61 meV when stretched, so dE/d ln V is −2.94 eV and dE/dP is 26.7 meV per GPa.", "The gap stays direct, so the least direct gap has nearly the same slope.", "The remaining notes are on the crystal's structure and ground state.", "The crystal's relaxation began in space group R3 with 16 atoms in the primitive cell, and ended within 0.03 Å of the higher symmetry of space group R32."]}, "run_times": {"this_property": ["r²SCAN relaxation in a fixed cell, 5 runs (16 atoms, 196 k-points): from 18 s (1 step) to 2.3 min (6 steps) on 16 vCPUs (Intel Xeon), summing to 5.9 min.", "r²SCAN single point with band energies, 3 runs (16 atoms, bands at 35 k-points): from 36 s (32 k-points) to 38 s (49 k-points) on 4 vCPUs (Intel Xeon), summing to 1.8 min.", "Together these used 1.7 vCPU-hours."]}}